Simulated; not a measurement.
{"formula": "BaCaPdAu", "space_group": "R3m", "property": "Mössbauer parameters", "of": {"nucleus": "197Au"}, "method": {"name": "r²SCAN", "program": "dft", "known_error": "Those of linear gold(I) were 11 to 38% too small, and those of square-planar gold(III) up to 1.9 mm/s off, most of all where the measured one is near zero."}, "notes": ["Spin–orbit coupling is left out, which can move the gradients at and beside Au. In our tests it moved some heavy elements' by next to nothing, and Bi's in Bi₂Se₃ by over half.", "The line was fitted to shifts from −1.47 to +2.45 mm/s, so one outside that range may be further off."], "values": {"sites": {"Au": {"isomer_shift_mm_per_s": null, "quadrupole_splitting_mm_per_s": 0.66, "Vzz_1e21_V_per_m2": 6.25, "asymmetry": 0, "Vzz_axis": "along c"}}}, "structure": {"cell": {"a": 4.948, "c": 16.392}, "sites": [["Ba", "3a", 0, 0, 0], ["Ca", "3a", 0, 0, 0.4963], ["Pd", "3a", 0, 0, 0.7934], ["Au", "3a", 0, 0, 0.2109]], "relaxed_in": "r²SCAN", "starting_structure": "a calculated one from the Alexandria database"}, "ground_state": {"method": "r²SCAN", "program": "dft", "energy_above_hull_meV_per_atom": 74, "magnetic_order": "none"}, "notes_on_the_results": {"notes": ["The parameters are for atoms at rest. Velocities are for the γ ray of 77.3 keV. The splitting has the sign of eQVzz, for the ground level's tabulated quadrupole moment Q of +547 mb (Stone, IAEA, INDC(NDS)-0833, 2021).", "At Au the isomer shift comes out as +7.03 mm/s.", "By Löwdin's projections in the DFT code, Au's d orbitals hold 9.71 electrons, and dxy + dx²−y² − (dxz + dyz)/2 − dz² is −0.02, with z along the axis of Vzz. These counts move charge from anions to cations, so they compare only between sites with like neighbours, and to about 0.03 electron. A positive imbalance makes Vzz more positive, but uneven p orbitals, which aren't counted, often outweigh it.", "The isomer shift is against a source in Pt, from the density at the nucleus by a straight line that is fitted to the measured shifts of 12 sites. It misses those by nearly a fifth of their range, so the shift isn't given as a value."]}, "run_times": {"this_property": ["r²SCAN single point with electric field gradients (4 atoms, 10,976 k-points): 2.4 min on 4 vCPUs (Intel Xeon).", "r²SCAN single point with electric field gradients on a coarser k-mesh as a check (4 atoms, 4,500 k-points): 2.3 min on 4 vCPUs (Intel Xeon).", "r²SCAN single point (4 atoms, 1,936 k-points): 41 s on 4 vCPUs (AMD EPYC).", "Together these used 21 vCPU-minutes."]}}